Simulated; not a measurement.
{"formula": "BaAg2SnS4", "space_group": "I222", "property": "an insulator's gap by GW with its levels iterated, and r²SCAN's screening held", "method": {"name": "evGW₀, starting from the crystal as relaxed in r²SCAN", "program": "VASP 6.6.1; our DFT code", "as_run": ["evGW₀, by VASP on top of our DFT code's G₀W₀, on the structure that r²SCAN relaxed in our DFT code, without spin–orbit coupling or phonons. The levels in G are iterated, while the orbitals and the screening stay r²SCAN's."], "by_quantity": ["band gap, least direct gap: evGW₀"], "in_general": "The quasiparticle levels are put back into the Green's function until they reproduce themselves, while the orbitals and the screening stay r²SCAN's. That suits s and p semiconductors, and fails where r²SCAN's bands are poor. Spin–orbit coupling and phonons are left out. On nine simple solids it missed measured gaps, with phonons' effect removed, by 0.1 eV on average and 0.4 at worst. Those tests extrapolated the basis, where this calculation takes our DFT code's correction for it, and their errors needn't hold where compact d or f levels form a band edge. Our DFT code calculates the first step and VASP the further cycles. Our own scripts extrapolate the first step in k-points, apply our DFT code's correction for the incomplete basis, add the cycles' change, and interpolate onto denser bands."}, "notes": ["evGW₀, by VASP on top of our DFT code's G₀W₀, on the structure that r²SCAN relaxed in our DFT code, without spin–orbit coupling or phonons. The levels in G are iterated, while the orbitals and the screening stay r²SCAN's."], "caution": "Some of these results are doubtful; see the notes after them.", "structure": {"cell": {"a": 6.862, "b": 7.232, "c": 8.188}, "sites": [["Ag", "4i", 0, 0, 0.3134], ["Ba", "2b", 0.5, 0, 0], ["Sn", "2d", 0, 0.5, 0], ["S", "8k", 0.2031, 0.3088, 0.1701]], "relaxed_in": "r²SCAN", "starting_structure": "a measured one from the Crystallography Open Database"}, "values": {"band_gap_by_evGW₀_in_eV": 1.9, "least_direct_gap_by_evGW₀_in_eV": 2.61}, "notes_on_the_results": {"notes": ["Band gap by evGW₀: 1.90 eV, indirect, from the zone-boundary point k = (0, 0, 1) to Γ. The least direct gap is 2.61 eV, at the zone-boundary point k = (0, 0, 1). Here k is in the reciprocal axes of the conventional cell.", "Between the two edge states r²SCAN gives a gap of 0.82 eV, one step of GW from it gives 1.74 and evGW₀ gives 1.90.", "One step keeps only the share Z of the correction, 0.77 at the top and 0.80 at the bottom.", "Convergence: the first step is our DFT code's, extrapolated in its k-mesh, and with that program's own correction for its incomplete basis, which VASP's cycles lack. What the cycles add to it is VASP's, on 16 k-points with the screening cut off at 100 eV. The numerical error is about ±0.27 eV, its largest part from the first step. That error's share from the basis isn't measured for this crystal, but is taken as 40% of G₀W₀'s correction for it, and at least 0.25 eV, with more for the cycles.", "The compact d levels of Ag converge very slowly with the basis in GW, so where they form a band edge, the gap rests on our DFT code's correction for that basis, and may be off by a few tenths of an eV. Spin–orbit coupling changes r²SCAN's gap by under 0.02 eV, which isn't included."], "on_the_method": {"caveats": ["The compact d levels of Ag converge very slowly with the basis in GW, so where they form a band edge, the gap rests on our DFT code's correction for that basis, and may be off by a few tenths of an eV.", "The numerical error is about ±0.27 eV, its largest part from the first step. That error's share from the basis isn't measured for this crystal, but is taken as 40% of G₀W₀'s correction for it, and at least 0.25 eV, with more for the cycles."], "uncertainty_of_the_calculation": {"band gap": "0.27 eV"}}}, "run_times": {"this_calculation": ["Our DFT code, G₀W₀@r²SCAN quasiparticle energies with their ground state (8 atoms, 32 k-points, 504 bands, 100 eV screening cutoff): 29 s on 4 vCPUs (AMD EPYC).", "Our DFT code, G₀W₀@r²SCAN quasiparticle energies with their ground state (8 atoms, 4×4×4 k-mesh, 504 bands, 100 eV screening cutoff): 17 s on 16 vCPUs (AMD EPYC).", "Our DFT code, G₀W₀@r²SCAN quasiparticle energies without the basis correction, with their ground state (8 atoms, 4×4×4 k-mesh, 504 bands, 100 eV screening cutoff): 28 s on 16 vCPUs (AMD EPYC).", "Our DFT code, G₀W₀@r²SCAN quasiparticle energies with the basis correction, with their ground state (8 atoms, 4×4×4 k-mesh, 298 bands, 100 eV screening cutoff): 28 s on 16 vCPUs (AMD EPYC).", "Our DFT code, r²SCAN single point with band energies (8 atoms, 5×5×5 k-mesh, bands at 11 k-points): 8 s on 4 vCPUs (AMD EPYC).", "Our DFT code, r²SCAN+SOC single point with band energies (8 atoms, 72 k-points, with a search for the band edges over many further k-points): 13 s on 16 vCPUs (AMD EPYC)."]}}